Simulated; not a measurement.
{"formula": "Ti5ZnIn4", "space_group": "P4/mmm", "property": "magnetic ground state among collinear orders", "method": {"name": "r²SCAN", "program": "dft", "known_error": "On metals with no moment on V to Ni or in an f shell in our tests, it told rightly whether a magnet has a net moment or is an antiferromagnet in 4 of 7, gave moments to 7 of 18 that have no magnetic order, and made weak magnets' moments several times too large. Its competing phases and elements may have used any of our builds. Put on one zero, their energies agreed within 0.13 meV per atom in nine of ten, but about one magnetic run in fifty ended in another state."}, "notes": ["The moments are spins alone, and a site's is that within a sphere whose radius is about 0.4 of its atom's shortest bond.", "A label such as Ti1 counts that element's sites, in the structure's order.", "The polarisation is averaged over about 0.1 eV.", "r²SCAN can give a metal moments that are too large, or that the real one lacks, and can choose the wrong order."], "caution": "Some of these results are doubtful; see the notes after them.", "structure": {"cell": {"a": 2.958, "c": 20.969}, "sites": [["Ti", "1a", 0, 0, 0], ["Ti", "2g", 0, 0, 0.2049], ["Ti", "2g", 0, 0, 0.4131], ["Zn", "1d", 0.5, 0.5, 0.5], ["In", "2h", 0.5, 0.5, 0.1025], ["In", "2h", 0.5, 0.5, 0.308]], "relaxed_in": "r²SCAN", "starting_structure": "a calculated one from the Alexandria database"}, "values": {"magnetic_order": "ferrimagnetic", "kind_of_order_is_decided_in_this_method": false, "net_moment_μB_per_formula_unit": 1.33, "magnetisation_T": 0.085, "site_moments_μB": {"Ti1": 0.28, "Ti2": -0.42, "Ti3": 0.81}, "spin_polarisation_at_fermi_level_percent": 16, "list_of_orders": [{"order": "the ground state's order (spins opposed in none of the Ti1–Ti1 pairs at 2.96 Å, none of the Ti3–Ti3 pairs at 3.64 Å, all of the Ti1–Ti2 pairs at 4.30 Å and all of the Ti2–Ti3 pairs at 4.37 Å)", "energy_meV_per_magnetic_atom": 0}, {"order": "spins opposed in none of the Ti1–Ti1 pairs at 2.96 Å, all of the Ti3–Ti3 pairs at 3.64 Å, all of the Ti1–Ti2 pairs at 4.30 Å and none of the Ti2–Ti3 pairs at 4.37 Å", "energy_meV_per_magnetic_atom": 3.7}, {"order": "spins opposed in none of the Ti1–Ti1 pairs at 2.96 Å, all of the Ti3–Ti3 pairs at 3.64 Å, all of the Ti1–Ti2 pairs at 4.30 Å and half of the Ti2–Ti3 pairs at 4.37 Å", "energy_meV_per_magnetic_atom": 5.1}, {"order": "spins opposed in all of the Ti1–Ti1 pairs at 2.96 Å, none of the Ti3–Ti3 pairs at 3.64 Å, all of the Ti1–Ti2 pairs at 4.30 Å and all of the Ti2–Ti3 pairs at 4.37 Å", "energy_meV_per_magnetic_atom": 32}]}, "ground_state": {"method": "r²SCAN", "program": "dft", "energy_above_hull_meV_per_atom": 15}, "notes_on_the_results": {"notes": ["By their coarse meshes of k-points, the list's energies can be several meV off.", "The magnetic order is undecided, since the lowest states are too close to rank with confidence. One of them has opposed spins and no net moment, and the values are for another. Spins are parallel out to 4.18 Å, and opposed in all of the Ti2–Ti3 pairs at 4.37 Å and in none of the Ti3–Ti3 pairs at 4.69 Å. That leaves out the Ti atoms with smaller moments.", "This is the lowest state found from 29 collinear starts. The list's distances and energies, per magnetic atom, are from rougher runs with fewer k-points, on the structure relaxed from parallel spins. Some spins of a parallel start turned over by themselves, so there is no relaxed parallel state to compare with. One of the rougher runs did end with its spins parallel, at +5.8 on the list's scale. The list leaves out further states, from +5.5 up. The atoms that count as magnetic here are 4/5 of the Ti."]}}